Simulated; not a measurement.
{"material": "amorphous Si₃₃Ge₁₇S₅₀", "nominal_atomic_percent": {"Ge": 17.0, "S": 50.0, "Si": 33.0}, "how_its_cells_were_made": "A learned potential (a NEP) cooled 6 melts of about 100 atoms (starting temperature 1200 K) at 0.7 K/ps, under 0.3 GPa, and another, PET-MAD, annealed them. VASP, in r²SCAN+rVV10 without spin, then relaxed each glass's atoms and volume at 0 K. The melts were cooled under a load, which was chosen to bring six trial glasses near their measured densities. So fast a quench leaves more disorder than a real glass has, and the composition may really crystallise or unmix.", "cell": "Number 1 of 6. One cell's values scatter about the glass's.", "atoms_in_the_cell": {"Ge": 17, "S": 50, "Si": 33}, "structure": {"method": "A learned potential's quench, last relaxed in r²SCAN+rVV10 by our DFT code.", "cubic_cell_side_angstrom": 13.698, "positions_angstrom": {"Ge": [[4.42, 4.33, 2.75], [5.06, 11.53, 10.74], [8.88, 11.45, 8.27], [3.36, 11.75, 8.86], [5.93, 6.29, 2.53], [13.04, 13.41, 6.96], [6.18, 7.37, 4.76], [3.18, 0.89, 6.4], [8.71, 4.64, 3.93], [4.02, 3.15, 6.64], [6.91, 2.08, 9.27], [11.34, 12.29, 8.53], [8.32, 4.04, 6.36], [4.72, 12.78, 7.08], [7.82, 6.42, 6.42], [2.34, 4.15, 8.16], [2.46, 8.45, 4.81]], "S": [[0.03, 11.96, 5.36], [5.48, 9.39, 11.27], [11.24, 2.48, 0.78], [2.8, 4.57, 1.19], [8.53, 4.23, 13.23], [1.82, 13.2, 9.64], [2.13, 10.01, 8.01], [0.73, 2.66, 8.76], [7.3, 9.54, 0.71], [11.61, 4.95, 7.47], [9.47, 7.32, 12.38], [9.27, 8.39, 9.27], [11.94, 1.01, 5.46], [12.95, 11.56, 13.57], [11.18, 0.27, 11.65], [5.52, 3.54, 12.52], [10.68, 9.07, 1.58], [11.0, 12.15, 3.07], [8.41, 10.14, 3.96], [1.28, 4.62, 4.73], [2.65, 10.37, 13.22], [12.49, 8.32, 8.52], [12.64, 11.26, 10.13], [5.94, 8.93, 7.97], [8.25, 13.05, 6.74], [4.23, 7.12, 13.33], [6.94, 6.2, 10.13], [9.77, 10.86, 12.27], [3.2, 11.3, 4.19], [11.01, 4.63, 4.12], [2.47, 1.02, 4.25], [3.07, 13.13, 1.32], [12.31, 5.34, 10.73], [2.09, 7.97, 10.97], [12.5, 8.56, 12.35], [3.59, 4.71, 10.14], [5.75, 13.28, 3.78], [2.59, 2.14, 12.49], [4.64, 1.4, 9.72], [9.86, 7.58, 5.89], [8.32, 2.71, 2.83], [12.86, 7.37, 4.95], [10.87, 10.61, 6.8], [13.55, 0.24, 2.31], [11.67, 5.66, 0.42], [5.02, 2.31, 1.87], [6.98, 12.42, 9.92], [8.51, 0.75, 0.15], [5.29, 12.64, 12.69], [2.44, 7.64, 2.57]], "Si": [[6.3, 9.74, 4.13], [9.52, 5.87, 0.43], [3.43, 4.65, 4.93], [3.67, 8.81, 12.19], [12.58, 13.22, 4.08], [12.76, 6.23, 8.76], [11.99, 12.86, 1.32], [4.11, 2.79, 11.16], [8.62, 8.87, 2.26], [8.29, 6.51, 2.35], [4.47, 7.32, 7.89], [4.33, 7.86, 1.65], [10.6, 9.14, 13.17], [3.92, 3.09, 0.21], [4.05, 6.85, 5.63], [3.64, 13.2, 3.35], [1.08, 6.62, 5.56], [1.32, 0.75, 7.96], [5.46, 9.91, 1.85], [6.16, 3.63, 7.51], [4.23, 11.52, 0.48], [7.46, 7.52, 8.51], [2.53, 8.09, 8.89], [11.66, 11.91, 11.88], [10.64, 0.59, 0.02], [11.63, 6.64, 12.24], [11.43, 6.01, 5.62], [1.24, 6.32, 7.93], [9.12, 2.66, 0.89], [6.7, 13.67, 8.1], [5.38, 5.37, 8.89], [5.16, 11.6, 5.03], [10.61, 8.7, 7.64]]}}, "density": {"method": "The volume that VASP's r²SCAN+rVV10 gave after the learned potential's quench.", "known_error": "It was about 4% under the measured density in 32 chalcogenide glasses and films.", "g_per_cm3": 2.43}, "thermal_conductivity": {"method": "Calculated by the harmonic theory of Allen and Feldman, in r²SCAN+rVV10 without spin, by our plane-wave PAW DFT code. That relaxed the cell's atoms again at its volume, to 0.003 eV/Å, and found its force constants by perturbation theory, at 300 eV and Γ. They were interpolated to 4×4×4 wavevectors, with the long-ranged forces of the Born charges. A mode's diffusivity sums its couplings to the others by the heat flux, and we gave that sum's delta function a Gaussian's standard deviation of 0.77 meV, which is four spacings of the lower half of the modes. The modes have Bose–Einstein statistics, and the structure is frozen at every temperature. Anharmonicity, the long free paths of sound waves, any electrons' heat and a film's interfaces are left out.", "known_error": "It usually reads low, and it failed its check on changes. For about 35 chalcogenide glasses and films at room temperature, it gave a median of about 0.75 of the measured value, and 0.6 to 1.15 for eight in ten. Most bulk selenides read about 0.7, as did Ge₂Sb₂Te₅, the best-measured film, while one laboratory's films and two Te-rich glasses mostly read high. It followed the changes among bulk Ge–Ga–Se glasses, but among like tellurides it did worse than assuming none. Other temperatures are unchecked, and many such glasses soften or crystallise below 600 K.", "at_300_k_w_per_m_k": 0.268, "along_x_y_and_z_at_300_k_w_per_m_k": [0.223, 0.25, 0.331], "by_temperature_w_per_m_k": {"100 K": 0.202, "150 K": 0.234, "200 K": 0.251, "250 K": 0.261, "300 K": 0.268, "400 K": 0.275, "500 K": 0.279, "600 K": 0.282}}, "dielectric_response": {"method": "Perturbation theory in r²SCAN+rVV10 by our DFT code, on one shifted k-point, with the ions' part from the harmonic modes at Γ. One soft mode can dominate that part in a cell.", "known_error": "These weren't checked against measurements, and defect levels in a quenched cell's gap can inflate them. In 99 chalcogenide cells the electronic constant was a median 6% above that of a method in VASP, and the static one 9%.", "electronic_dielectric_constant": 5.73, "static_dielectric_constant": 8.07, "mean_born_charges_e": {"Ge": 1.0, "S": -1.51, "Si": 1.78}}, "run_times": ["r²SCAN+rVV10 relaxation, perturbation theory with a field and Allen–Feldman sums in our DFT code (100 atoms): 452 s on 16 vCPUs (AMD EPYC)."]}